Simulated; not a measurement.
{"formula": "Na2NpTiO6", "space_group": "P4mm", "property": "relaxed structure and formation energy", "method": {"name": "r²SCAN", "program": "dft", "known_error": "On compounds of Pa to Cm in our tests, with or without rVV10, it missed over 50 measured formation enthalpies by 0.07 to 0.08 eV per atom and 147 volumes by 2.2% on average."}, "notes": ["A learned potential took the relaxation's first steps, and DFT finished it. No distortion of lower symmetry was looked for, except any that an order of spins or orbitals brings, so the crystal may be unstable against one.", "The values with spin–orbit coupling rest on a further run, with no atom moved and the spins started along c. All the others leave it out. With Pa to Cm we haven't tested the coupling's effect on the formation energy against measurement, and it can differ much between functionals and between programs.", "The hull is built from a list of measured and predicted phases of these elements, in the same method. Most of those were relaxed by a learned potential and then loosely by DFT, which in a few left the potential's cell as it was.", "In our tests the cohesive energies of 22 transition metals missed by 0.4 eV per atom on average, and a compound carries its elements' errors in proportion.", "In our tests the cohesive energies of Th to Cm missed by up to 1 eV per atom.", "A label such as O1 counts that element's sites, in the structure's order.", "The formation energy is relative to bcc Na, α-Np, ω-Ti (lower in r²SCAN than its usual form) and O₂ molecules.", "Our list of phases has no other structure of this formula, so none was compared.", "A partly filled 5f shell has several states in r²SCAN, and a calculation can end in one that is up to 0.1 eV per atom above the lowest, with another gap and another ranking of the magnetic orders.", "The moments on neptunium are the spins alone, without the orbital moment, which opposes the spin and is usually as large or larger. The real moments on neptunium, and their order, may be quite different, or they may vanish.", "Neptunium has no stable isotope, so this crystal is radioactive.", "Its gap is called direct or indirect in the zone of the magnetic cell, which is twice as large as the crystal's primitive cell and folds its bands. r²SCAN puts the filled 5f levels of neptunium too high and the empty ones too low, so the real gap may be much wider than r²SCAN's, as it was by 1.5 to 2 eV in our tests of three dioxides.", "With spin–orbit coupling a gap in r²SCAN is usually too narrow, so it needn't be nearer the real one than the gap without.", "r²SCAN can choose the wrong magnetic order, or give one to a crystal that really has none."], "structure": {"cell": {"a": 5.584, "c": 4.222}, "sites": [["Na", "2c", 0.5, 0, 0], ["Np", "1a", 0, 0, 0.4243], ["Ti", "1b", 0.5, 0.5, 0.4894], ["O", "1a", 0, 0, 0.9211], ["O", "1b", 0.5, 0.5, 0.8959], ["O", "4d", 0.2545, 0.2545, 0.4051]], "relaxed_in": "r²SCAN", "before_relaxation": {"source": "a calculated one from the Alexandria database", "space_group": "P4mm", "cell": {"a": 5.639, "c": 4.259}, "sites": [["Na", "2c", 0.5, 0, 0], ["Np", "1a", 0, 0, 0.4288], ["Ti", "1b", 0.5, 0.5, 0.4929], ["O", "1a", 0, 0, 0.925], ["O", "1b", 0.5, 0.5, 0.8998], ["O", "4d", 0.2542, 0.2542, 0.4111]]}}, "values": {"formation_energy_eV_per_atom": -2.81, "energy_above_hull_meV_per_atom": 69, "cohesive_energy_eV_per_atom": 5.63, "band_gap_eV": 1.84, "gap_is_direct": true, "least_direct_gap_eV": 1.84, "density_g_per_cm3": 5.38, "volume_Å3_per_atom": 13.17, "magnetic_order": "antiferromagnetic", "kind_of_order_is_decided_in_this_method": true, "net_moment_μB_per_formula_unit": 0.0, "formation_energy_with_spin_orbit_eV_per_atom": -2.839, "band_gap_with_spin_orbit_eV": 1.59, "dimensions_of_bonding": 3, "is_polar": true, "nearest_neighbours_Å": {"Ti–O": 1.72, "Np–O": 2.01, "Na–O": 2.61}, "neighbours": {"Na": "12 O (8 at 2.61 to 2.83 and 4 at 3.20 Å) [NaO₁₂ cuboctahedron]", "Np": "6 O (4 at 2.01, 1 at 2.10 and 1 at 2.12 Å) [NpO₆ octahedron]", "Ti": "6 O (1 at 1.72, 4 at 1.97 and 1 at 2.51 Å) [TiO₆ octahedron, uneven bonds, angles 80 to 100°]", "O1": "2 Np at 2.10 and 2.12 Å (180° apart) and 4 Na at 2.81 Å", "O2": "2 Ti at 1.72 and 2.51 Å (180° apart) and 4 Na at 2.83 Å", "O3": "1 Ti at 1.97 Å, 1 Np at 2.01 Å and 4 Na (2 at 2.61 and 2 at 3.20 Å)"}, "shortest_distances_of_other_pairs_Å": {"Na–Np": 3.32, "Na–Ti": 3.47, "Na–Na": 3.95, "Np–Ti": 3.96}, "lowest_mixture_of_other_formulas": [{"formula": "Na2Np2O7", "space_group": "C2/m", "share_of_atoms": 0.44, "formation_energy_eV_per_atom": -2.841, "structure_is_by_analogy": true}, {"formula": "Na4Ti5O12", "space_group": "P-3", "share_of_atoms": 0.42, "formation_energy_eV_per_atom": -2.984, "structure_is_from": "the Materials Project"}, {"formula": "Na2NpO4", "space_group": "Pbam", "share_of_atoms": 0.14, "formation_energy_eV_per_atom": -2.678, "structure_is_by_analogy": true}], "energy_above_that_mixture_meV_per_atom": 69}, "notes_on_the_results": {"notes": ["Through its 12 O, Na shares faces with 6 Na, 4 Np and 4 Ti, and corners with 12 Na. Through its 6 O, Np shares faces with 8 Na, and corners with 2 Np (Np–O–Np 180°) and 4 Ti. Through its 6 O, Ti shares faces with 8 Na, and corners with 4 Np and 2 Ti (Ti–O–Ti 180°)."]}, "run_times": {"relaxation_and_ground_state": ["The learned potential PET-OMat, first guess at the structure, which DFT may not use (10 atoms): 11 s on 4 vCPUs (AMD EPYC).", "r²SCAN single point, 14 runs: from 7 s (10 atoms, 48 k-points, light settings) to 68 s (10 atoms, 300 k-points, spin-polarised) on 4 vCPUs (Intel Xeon), summing to 6.2 min.", "r²SCAN single point, 6 runs (20 atoms, spin-polarised): from 14 s (3×3×3 k-mesh, light settings) to 41 s (192 k-points) on 16 vCPUs (Intel Xeon), summing to 2.5 min.", "r²SCAN relaxation (10 atoms, 72 k-points, spin-polarised, 5 steps): 49 s on 4 vCPUs (Intel Xeon).", "r²SCAN single point with band energies, 2 runs (20 atoms, 192 k-points, spin-polarised): 1.7 min (bands at 12 k-points) and 1.9 min (bands at 56 k-points) on 16 vCPUs (Intel Xeon).", "r²SCAN single point with band energies (20 atoms, 24 k-points, bands at 10 k-points, spin-polarised): 50 s on 4 vCPUs (Intel Xeon).", "r²SCAN+SOC single point with band energies, 2 runs (20 atoms, 24 k-points): 73 s (bands at 10 k-points) and 22 min (with a search for the band edges over many further k-points) on 16 vCPUs (Intel Xeon).", "Together these used 8.3 vCPU-hours."]}}